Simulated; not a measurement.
{"formula": "Tl3YSc2Te6", "space_group": "C2/m", "property": "refractive index and optical absorption", "method": {"name": "r²SCAN+rVV10 by independent particles, moved to HSE06's gap, without excitons, local fields, phonons or spin–orbit coupling", "program": "dft", "known_error": "In our tests on 54 crystals with direct gaps over 1.2 eV, it missed the refractive index measured below the gap by 3% on average, while Abbe numbers were about a quarter too high, and absorption near the edge was often only half the measured."}, "notes": ["If p, d or f levels of Tl and Te form a band edge, spin–orbit coupling mixes them, which can brighten a weak or forbidden transition, though not one that parity forbids, and can shrink the spread between polarisations.", "Coordinates of k are in the reciprocal axes of the conventional cell.", "The remaining notes are on the crystal's structure and ground state.", "The ground state's two gaps alone don't show whether spin–orbit coupling has inverted the bands.", "With spin–orbit coupling a gap in r²SCAN+rVV10 is usually too narrow, unless the bands are inverted, so it needn't be nearer the real one than the gap without."], "caution": "Some of these results are doubtful; see the notes after them.", "values": {"refractive_index_at_long_wavelengths": 3.13, "electronic_permittivity": 9.8, "refractive_index_at_589_nm": 3.83, "refractive_index_at_589_nm_by_polarisation": {"nearly perpendicular to the ab plane": 3.8, "along b": 3.84, "at 7° from a": 3.84}, "birefringence_at_long_wavelengths": 0.108, "birefringence_at_589_nm": 0.037, "abbe_number": null, "onset_of_direct_absorption_at_1_per_μm_eV": 1.79, "onset_above_band_gap_eV": 1.1, "onset_of_direct_absorption_at_10_per_μm_eV": 2.31, "direct_absorption_at_589_nm_per_μm": 2.1, "efficiency_of_an_ideal_solar_cell_0.5_μm_thick_by_direct_absorption_percent": 8.1}, "structure": {"cell": {"a": 7.435, "b": 12.866, "c": 8.428, "beta": 107.08}, "sites": [["Tl", "2a", 0, 0, 0], ["Tl", "4g", 0, 0.3385, 0], ["Y", "2d", 0, 0.5, 0.5], ["Sc", "4h", 0, 0.1674, 0.5], ["Te", "4i", 0.2228, 0, 0.7053], ["Te", "8j", 0.2425, 0.3274, 0.7097]], "relaxed_in": "r²SCAN+rVV10", "starting_structure": "a calculated one from the Alexandria database"}, "ground_state": {"method": "r²SCAN+rVV10", "program": "dft", "energy_above_hull_meV_per_atom": 5, "magnetic_order": "none"}, "notes_on_the_results": {"notes": ["Every transition is moved up by 0.39 eV, which makes the least direct gap 1.20 eV, as in HSE06. The band gap in HSE06 is 0.69 eV, and without phonons nothing is absorbed between the two.", "The transition across r²SCAN+rVV10's least direct gap, at the zone-boundary point k = (0, 0, 0.5), is forbidden or nearly so: its Kane energy 2|p|²/m is under 0.01 eV. The first transition at that point whose mean Kane energy is 1 eV or more lies 1.04 eV higher.", "Direct absorption that is under 1 per μm, but can still matter in a thick piece, begins at the least direct gap of 1.20 eV.", "Some polarisation reaches 1 per μm at 1.53 eV, and at 2.07 eV all of them do, a spread of 0.53 eV. The first polarisation lies perpendicular to the ab plane and the last along a, 89° apart.", "Up to 8 eV, the mean ε₂, smoothed by 0.1 eV, has a peak of 18 at 4.1 eV.", "Light of 589 nm lies above the direct gap, so the index there is the real part of a complex one, which we haven't tested and which can change fast with the wavelength. The mean index rises by 0.4460 from 656 to 486 nm, for an Abbe number of 6.4, which doesn't count, since the crystal absorbs at or near those wavelengths.", "Sunlight (AM1.5G) offers 60.9 mA/cm² above the band gap of 0.69 eV, of which a film 500 nm thick on a mirror, with no reflection at its front, absorbs 22.8 by direct transitions. With only the radiative loss of a perfect absorber with that gap, a film's efficiency would be 8.1%. With so indirect a gap a real film also absorbs with a phonon's help, as silicon does, and could be far more efficient.", "Spin–orbit coupling, which is left out, narrows the least direct gap by 0.26 eV, and may move the onsets by as much. The absorption at 589 nm could then be much stronger. A solar cell's efficiency could be far from this one.", "The onsets share the error of HSE06's gap. In our tests on 27 semiconductors to which it gave under 1 eV, HSE06 missed the measured gap by 0.2 eV on average.", "The remaining notes are on the crystal's structure and ground state.", "In r²SCAN+rVV10, a gap as narrow as this crystal's is often half the real one, or less."]}, "run_times": {"this_property": ["HSE06 single point with band energies (12 atoms, 45 k-points, bands at 6 k-points): 51 s on 16 vCPUs (Intel Xeon).", "r²SCAN+rVV10 single point with independent-particle optics (12 atoms, 100 k-points, 166 bands, k·p interpolation between the k-points): 84 s on 16 vCPUs (Intel Xeon).", "r²SCAN+rVV10 single point with independent-particle optics (12 atoms, 100 k-points, 1 k-point for the optics, 35 empty bands): 38 s on 16 vCPUs (Intel Xeon).", "Together these used 46 vCPU-minutes."]}}